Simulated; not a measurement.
{"formula": "TiPd", "space_group": "Pmma", "property": "relaxed structure and ground state", "method": {"name": "revPBE+D3", "program": "dft", "in_general": "The crystal is relaxed with density functional theory in a plane-wave PAW code, using revPBE+D3, with spin. That is revPBE, a GGA functional, with the D3(BJ) correction for dispersion forces. DFT starts from a learned potential's guess (PET-MAD or PET-OMat) where that lies near the starting structure, and from the starting structure too where the guess goes far. A few collinear magnetic orders are tried wherever a moment survives, and the relaxation keeps the starting symmetry unless such an order lowers it. All this is at 0 K, for perfectly ordered crystals, without zero-point energy, spin–orbit coupling or a Hubbard U."}, "structure": {"cell": {"a": 4.502, "b": 2.733, "c": 4.789}, "sites": [["Ti", "2e", 0.25, 0, 0.1977], ["Pd", "2f", 0.25, 0.5, 0.6871]], "relaxed_in": "revPBE+D3", "starting_structure": "a calculated one from the Materials Project", "before_relaxation": {"space_group": "Pmma", "cell": {"a": 4.57, "b": 2.775, "c": 4.876}, "sites": [["Ti", "2e", 0.25, 0, 0.2025], ["Pd", "2f", 0.25, 0.5, 0.6866]]}}, "values": {"volume_Å3_per_atom": 14.73, "density_g_per_cm3": 8.7, "formation_energy_eV_per_atom": -0.561, "band_gap_eV": 0.0, "magnetic_order": "none"}, "notes_on_the_results": {"notes": ["Relaxed TiPd: space group Pmma, 4 atoms in the primitive cell, 14.73 Å³ per atom, 8.70 g/cm³", "Neighbours: Ti has 8 Pd (4 at 2.69, 2 at 2.71 and 2 at 2.80 Å) and 4 Ti (2 at 2.73 and 2 at 2.94 Å) [anticuboctahedron]. Pd has 8 Ti (4 at 2.69, 2 at 2.71 and 2 at 2.80 Å) and 4 Pd (2 at 2.73 and 2 at 2.88 Å) [anticuboctahedron].", "Formation energy: −0.561 eV per atom, from ω-Ti (space group P6/mmm; revPBE+D3 puts this form 19 meV per atom lower than hcp Ti) and fcc Pd (space group Fm-3m).", "Magnetism: no moments. No lower state came from starting with parallel or opposed spins.", "Band gap (revPBE+D3): none, so it is a metal. The density of states at the Fermi level, averaged over about 0.1 eV, is 1.13 per eV per atom."]}, "run_times": {"this_calculation": ["revPBE+D3 single point, 17 runs: from 4 s (4 atoms, 540 k-points, light settings) to 14 s (4 atoms, 540 k-points, spin-polarised, light settings) on 4 vCPUs, summing to 2.1 min.", "revPBE+D3 relaxation (4 atoms, 600 k-points, 6 steps): 8 s on 4 vCPUs (AMD EPYC).", "revPBE+D3 relaxation (4 atoms, 3,520 k-points, 5 steps): 9 s on 16 vCPUs (AMD EPYC).", "revPBE+D3 single point with band energies (4 atoms, 672 k-points, bands at 569 k-points): 12 s on 4 vCPUs (Intel Xeon).", "s-dftd3, D3 dispersion energies at several volumes (4 atoms): 1 s on 4 vCPUs (AMD EPYC).", "Together these used 12 vCPU-minutes."]}}